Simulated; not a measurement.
{"formula": "Fe2RhSi", "space_group": "P4mm", "property": "magnetic ground state among collinear orders", "method": {"name": "r²SCAN", "program": "dft", "known_error": "On metals of V to Ni other than oxides and halides in our tests, it told rightly whether a magnet has a net moment or is an antiferromagnet in 82 of 96, made strong magnets' net moments 14% too large on average, and gave moments to 13 of 22 that have no magnetic order. Its competing phases and elements may have used any of our builds. Put on one zero, their energies agreed within 0.13 meV per atom in nine of ten, but about one magnetic run in fifty ended in another state."}, "notes": ["The moments are spins alone, and a site's is that within a sphere whose radius is about 0.4 of its atom's shortest bond.", "A label such as Fe1 counts that element's sites, in the structure's order.", "The polarisation is averaged over about 0.1 eV.", "Moments that are too large can reverse the polarisation's sign, as they do in iron.", "r²SCAN puts the magnetic metals Cr, Fe and Co too low in energy beside many of their compounds, so one that has been made can seem unstable, most of all where that element is among its competing phases.", "In our tests r²SCAN made most magnetic metals' net moments too large, a few by over half. A weak moment can be several times too large, and even a large one may not be real."], "caution": "Some of these results are doubtful; see the notes after them.", "values": {"magnetic_order": "ferromagnetic", "kind_of_order_is_decided_in_this_method": true, "net_moment_μB_per_formula_unit": 5.12, "magnetisation_T": 1.24, "site_moments_μB": {"Fe1": 1.96, "Fe2": 3.1, "Rh": 0.3, "Si": -0.06}, "spin_polarisation_at_fermi_level_percent": 39, "list_of_orders": [{"order": "parallel spins", "energy_meV_per_magnetic_atom": 0}, {"order": "spins opposed in none of the Fe1–Fe2 pairs at 2.43 Å, none of the Fe1–Fe1 pairs at 2.89 Å and all of the Fe1–Fe2 pairs at 4.86 Å", "energy_meV_per_magnetic_atom": 10.4}, {"order": "spins opposed in 1/4 of the Fe1–Fe2 pairs at 2.43 Å, half of the Fe1–Fe1 pairs at 2.89 Å and 1/4 of the Fe1–Fe2 pairs at 4.86 Å", "energy_meV_per_magnetic_atom": 154}]}, "structure": {"cell": {"a": 2.895, "c": 5.718}, "sites": [["Fe", "1a", 0, 0, 0], ["Fe", "1b", 0.5, 0.5, 0.2296], ["Rh", "1a", 0, 0, 0.5218], ["Si", "1b", 0.5, 0.5, 0.7706]], "relaxed_in": "r²SCAN", "starting_structure": "a calculated one from the Alexandria database"}, "ground_state": {"method": "r²SCAN", "program": "dft", "energy_above_hull_meV_per_atom": 92}, "notes_on_the_results": {"notes": ["By their coarse meshes of k-points, the list's energies can be several meV off.", "The crystal lies 92 meV per atom above another structure of this formula, one from our own calculations in space group P4/nmm.", "This is the lowest state found from 18 collinear starts. The list's distances and energies, per Fe, are from rougher runs with fewer k-points, on the structure relaxed from parallel spins. With the two compared states relaxed and with the full k-points, the best other state lies 10.9 meV per Fe higher. The list leaves out further states, from +252 up."]}}